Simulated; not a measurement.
{"material": "amorphous SiO₂/largely crystalline HfO₂ with an oxide layer of 50% Lu and 50% Nb, at 3.6×10¹⁴ cations/cm²", "family": "thinner and thicker dipole layers between amorphous silica and largely crystalline hafnia", "design": {"dopant": "Lu", "codopant": "Nb", "share": 50, "cations": 4}, "added_cations_1e14_per_cm2": {"Lu": 1.81, "Nb": 1.81}, "method": "Learned potentials made this structure. NEP89 quenched the two films, and PET-MAD relaxed them, and then, with every mass set to 25 u, melted the middle of the stack at 5000 K, held it at 3200 K for 4.5 ps, cooled it to 1400 K in 9 ps and then to 100 K, and relaxed it. r²SCAN at 500 eV (PAW, Γ point, dipole correction) then relaxed it for up to 12 steps, towards 0.12 eV/Å. Atoms tagged 0 stayed where the potentials put them, and those tagged 2 moved as one body. The undoped stacks' and crystalline oxides' values were calculated beforehand in the DFT code, with the same PAW files. A threshold shift is the vacuum step of a blank, which is the same stack with a layer of HfO₂, less this stack's. The blank's layer has as many cations as this one. What HSE06 adds to the blank is taken from a blank with eight. No cell was tested for whether bonds still join the silica to the hafnia.", "check_against_measurements": "At this dose the method failed its check. With La, Al and Y, mean shifts from the blank were 0.165 V off, where predicting no shift gives 0.166, though the three came out in the measured order. From the stack with no layer, which wasn't the check's zero, they were 0.05 V off. The measured values were interpolated or scaled from other doses, and the other elements and quantities are unchecked at this one. No measured shift was compared for Lu. No measured shift was compared for Nb.", "limits": "There is no silicon channel, gate metal or fixed charge, and the layer was put at the interface by hand. The potentials have no explicit long-range electrostatics. PET-MAD's energies favour large dipoles more than r²SCAN's do, so it probably exaggerates differences between layers. The slab's free faces can set its gap. The melt's height is fixed by an assumed volume for each oxide, which the added thickness mostly repeats.", "note": "This is one small glass. Its step scatters from glass to glass by 0.6 to 1.2 V, depending on the layer, so only the mean of many is a prediction. A state's shares are as the DFT code divides it among the atoms, and another division would give other shares.", "zero_of_the_shifts": "The blank only adds HfO₂ to HfO₂, which should shift nothing, yet its vacuum step lies 0.21 ± 0.05 V from that of the stack with no layer, for an unknown cause. So the zero of these shifts is unsure by about that much, and those from the blank were mostly more negative than the measured ones. This layer's mean shift is negative from the blank and positive from the stack with no layer, so the calculation doesn't show which way it moves a threshold.", "threshold_shift_of_all_cells_V": {"mean": -0.045, "standard_error": 0.076, "cells": 127, "mean_from_the_stack_with_no_layer": 0.175}, "r2SCAN": {"vacuum_step_hafnia_less_silica_eV": -2.212, "slab_gap_eV": 2.791, "highest_filled_state_shares": {"O": 0.92, "Si": 0.02, "Hf": 0.03, "Nb": 0.0, "Lu": 0.02}, "lowest_empty_state_shares": {"O": 0.33, "Si": 0.0, "Hf": 0.05, "Nb": 0.62, "Lu": 0.0}, "threshold_shift_V": 0.942, "largest_force_left_eV_per_angstrom": 0.118, "dopants": {"Lu": {"effective_coordination_number": 5.15, "oxygen_bond_angstrom": 2.188, "share_of_its_oxygens_on_Si": 0.6, "share_of_its_oxygens_on_Hf": 0.5}, "Nb": {"effective_coordination_number": 4.67, "oxygen_bond_angstrom": 1.943, "share_of_its_oxygens_on_Si": 0.0, "share_of_its_oxygens_on_Hf": 0.89}}, "Si_O_Si_bridges": 43, "oxygens_on_one_Si": 10, "O_O_bonds": 0}, "structure_from_the_learned_potentials": {"cell_angstrom": [10.5, 10.5, 28.0], "elements": "O O Si Si O O O O O Si O O O Si Si Si O O Si O Si O O Si O Si O Si O O O O O O O Si Si O Si O Si Si Si O O O Si Si O Si O O O O Si O O Si O O O O O O Si O O O O O Si O Hf O O O O Hf Hf Hf O O O O O Hf O Hf O Hf O O O O Hf Hf O O Hf O O O Hf Hf Hf O O O O Hf O O Hf O O Hf Hf O O O O O O O O Hf O Hf O O O O Hf O O O Hf Hf O Hf O O Hf O Nb O O Lu O Nb Lu O O O O O", "tags": "010111000101001111101011001110110110000000100001010000011011101101010011221212221111212121112222121211121222112221121122122111121112122122211212111111111111", "positions_angstrom": [[4.548, 9.423, 6.282], [9.931, 3.628, 9.222], [1.286, 8.733, 8.892], [0.616, 2.631, 9.731], [2.712, 3.771, 12.642], [3.639, 0.348, 10.388], [8.358, 1.677, 8.453], [8.595, 7.397, 7.746], [8.01, 4.345, 7.558], [4.354, 6.697, 10.234], [7.079, 8.586, 5.793], [8.404, 0.656, 11.463], [4.397, 6.359, 8.67], [4.321, 5.8, 7.173], [6.58, 7.28, 12.138], [2.962, 9.503, 11.052], [9.059, 8.764, 10.126], [9.186, 2.064, 13.556], [8.846, 5.24, 11.597], [0.946, 1.65, 8.435], [9.352, 7.38, 9.256], [2.76, 8.645, 8.204], [5.954, 1.285, 9.684], [3.332, 4.69, 13.861], [8.089, 6.135, 5.567], [7.242, 4.876, 6.213], [7.24, 8.734, 11.916], [4.364, 1.632, 9.751], [2.908, 9.46, 12.623], [6.336, 0.711, 5.311], [3.748, 8.133, 10.588], [3.524, 5.483, 10.901], [6.229, 2.314, 7.35], [5.628, 7.345, 13.444], [7.69, 3.775, 15.149], [0.662, 1.818, 6.824], [0.393, 9.435, 6.217], [3.767, 2.085, 8.285], [6.037, 2.273, 5.752], [2.039, 2.406, 6.248], [8.977, 3.139, 8.022], [6.831, 1.205, 8.351], [9.13, 2.078, 11.915], [0.237, 0.528, 5.918], [6.647, 10.227, 7.73], [4.456, 2.57, 5.612], [3.451, 2.866, 6.867], [8.642, 9.506, 11.556], [1.895, 8.942, 5.775], [3.098, 3.942, 11.082], [9.952, 2.892, 6.739], [6.951, 3.549, 5.241], [3.434, 4.455, 7.149], [9.718, 8.455, 5.624], [8.378, 7.651, 6.159], [4.295, 2.926, 10.718], [1.878, 3.547, 10.1], [3.227, 8.516, 6.63], [9.642, 9.247, 12.796], [6.608, 7.138, 18.971], [0.06, 1.977, 11.116], [3.613, 6.975, 6.303], [9.275, 7.227, 18.842], [5.874, 6.727, 10.797], [6.135, 9.835, 6.232], [8.865, 6.096, 10.184], [0.512, 7.299, 9.068], [7.642, 6.008, 12.514], [0.296, 9.447, 7.83], [5.799, 5.492, 6.607], [9.108, 2.939, 14.932], [1.494, 9.449, 10.309], [1.476, 0.139, 21.229], [5.31, 8.893, 20.75], [1.207, 7.081, 19.16], [0.107, 0.143, 22.702], [0.213, 7.294, 14.851], [9.312, 1.888, 22.33], [1.475, 7.139, 21.228], [9.312, 8.887, 22.332], [9.121, 3.492, 18.728], [1.1, 0.171, 19.122], [3.704, 9.967, 15.439], [9.052, 2.182, 16.426], [5.356, 7.142, 22.708], [0.691, 5.586, 14.138], [8.167, 0.138, 22.758], [5.242, 5.546, 18.613], [2.587, 1.889, 20.946], [10.292, 5.373, 18.649], [9.304, 8.731, 16.928], [4.001, 10.449, 18.283], [0.108, 7.142, 22.703], [8.167, 3.639, 22.756], [4.06, 8.888, 22.333], [6.724, 7.139, 21.234], [2.611, 6.165, 13.616], [0.06, 5.395, 20.745], [2.374, 0.048, 16.626], [7.835, 1.889, 20.946], [3.482, 5.01, 17.973], [8.242, 10.368, 15.274], [7.647, 3.666, 17.292], [1.475, 3.639, 21.229], [5.266, 8.963, 18.659], [8.167, 7.138, 22.759], [5.356, 0.141, 22.707], [7.836, 5.39, 20.945], [3.704, 7.136, 15.941], [5.154, 1.686, 18.596], [7.838, 8.888, 20.946], [5.356, 3.641, 22.708], [4.059, 5.388, 22.334], [7.839, 7.192, 15.469], [6.296, 5.35, 16.911], [4.06, 1.888, 22.335], [9.907, 9.106, 14.766], [4.077, 7.339, 18.742], [0.061, 8.893, 20.746], [5.309, 5.394, 20.751], [1.192, 3.633, 19.023], [0.107, 3.64, 22.701], [2.915, 3.64, 22.756], [6.636, 1.71, 17.158], [9.16, 0.269, 18.351], [10.463, 1.888, 18.566], [1.25, 1.878, 17.019], [6.725, 0.138, 21.235], [6.459, 0.123, 19.172], [6.22, 3.644, 18.962], [8.753, 5.442, 17.269], [2.915, 0.139, 22.757], [2.559, 6.888, 17.429], [0.06, 1.894, 20.744], [2.589, 8.889, 20.942], [0.833, 10.239, 15.339], [9.312, 5.389, 22.331], [6.724, 3.639, 21.234], [5.309, 1.894, 20.75], [2.274, 3.636, 17.059], [1.071, 5.461, 17.081], [2.914, 7.139, 22.756], [0.092, 8.874, 18.618], [2.587, 5.389, 20.944], [7.976, 7.264, 17.282], [10.28, 4.017, 14.959], [6.699, 9.024, 17.177], [6.555, 5.601, 14.65], [1.691, 8.77, 17.362], [7.815, 0.144, 16.988], [3.749, 8.266, 14.139], [3.821, 2.416, 17.377], [2.439, 4.18, 15.137], [4.882, 4.603, 14.047], [8.5, 3.602, 11.56], [10.213, 5.452, 12.426]]}, "structure_after_r2SCAN": {"cell_angstrom": [10.5, 10.5, 28.0], "elements": "O O Si Si O O O O O Si O O O Si Si Si O O Si O Si O O Si O Si O Si O O O O O O O Si Si O Si O Si Si Si O O O Si Si O Si O O O O Si O O Si O O O O O O Si O O O O O Si O Hf O O O O Hf Hf Hf O O O O O Hf O Hf O Hf O O O O Hf Hf O O Hf O O O Hf Hf Hf O O O O Hf O O Hf O O Hf Hf O O O O O O O O Hf O Hf O O O O Hf O O O Hf Hf O Hf O O Hf O Nb O O Lu O Nb Lu O O O O O", "tags": "010111000101001111101011001110110110000000100001010000011011101101010011221212221111212121112222121211121222112221121122122111121112122122211212111111111111", "positions_angstrom": [[4.548, 9.423, 6.282], [9.935, 3.645, 9.209], [1.286, 8.733, 8.892], [0.64, 2.666, 9.693], [2.645, 3.814, 12.537], [3.624, 0.396, 10.39], [8.358, 1.677, 8.453], [8.595, 7.397, 7.746], [8.01, 4.345, 7.558], [4.388, 6.739, 10.213], [7.079, 8.586, 5.793], [8.43, 0.671, 11.346], [4.397, 6.359, 8.67], [4.321, 5.8, 7.173], [6.642, 7.288, 12.043], [2.976, 9.536, 11.033], [9.059, 8.782, 10.037], [9.246, 2.011, 13.455], [8.883, 5.224, 11.528], [0.946, 1.65, 8.435], [9.361, 7.378, 9.222], [2.76, 8.645, 8.204], [5.956, 1.294, 9.686], [3.384, 4.699, 13.71], [8.089, 6.135, 5.567], [7.242, 4.876, 6.213], [7.278, 8.751, 11.85], [4.373, 1.66, 9.745], [2.895, 9.494, 12.602], [6.336, 0.711, 5.311], [3.814, 8.184, 10.59], [3.548, 5.538, 10.895], [6.229, 2.314, 7.35], [5.68, 7.318, 13.338], [7.773, 3.754, 14.984], [0.662, 1.818, 6.824], [0.393, 9.435, 6.217], [3.767, 2.085, 8.285], [6.037, 2.273, 5.752], [2.039, 2.406, 6.248], [8.977, 3.139, 8.022], [6.831, 1.205, 8.351], [9.163, 2.074, 11.822], [0.237, 0.528, 5.918], [6.647, 10.227, 7.73], [4.456, 2.57, 5.612], [3.451, 2.866, 6.867], [8.665, 9.53, 11.449], [1.895, 8.942, 5.775], [3.101, 3.995, 10.994], [9.952, 2.892, 6.739], [6.951, 3.549, 5.241], [3.434, 4.455, 7.149], [9.718, 8.455, 5.624], [8.378, 7.651, 6.159], [4.311, 2.98, 10.68], [1.896, 3.614, 9.999], [3.227, 8.516, 6.63], [9.701, 9.26, 12.65], [6.635, 7.122, 18.74], [0.118, 2.0, 11.08], [3.613, 6.975, 6.303], [9.304, 7.221, 18.626], [5.929, 6.744, 10.709], [6.135, 9.835, 6.232], [8.882, 6.093, 10.137], [0.512, 7.299, 9.068], [7.688, 6.012, 12.437], [0.296, 9.447, 7.83], [5.799, 5.492, 6.607], [9.186, 2.908, 14.8], [1.506, 9.443, 10.307], [1.49, 0.119, 20.993], [5.325, 8.874, 20.514], [1.229, 7.054, 18.934], [0.122, 0.123, 22.466], [0.266, 7.274, 14.712], [9.327, 1.869, 22.094], [1.489, 7.12, 20.992], [9.327, 8.868, 22.096], [9.143, 3.482, 18.538], [1.135, 0.161, 18.881], [3.773, 9.939, 15.332], [9.103, 2.137, 16.292], [5.37, 7.122, 22.472], [0.767, 5.557, 14.038], [8.182, 0.119, 22.522], [5.262, 5.532, 18.394], [2.602, 1.869, 20.71], [10.33, 5.365, 18.417], [9.326, 8.722, 16.726], [4.019, 10.447, 18.111], [0.123, 7.122, 22.467], [8.182, 3.62, 22.52], [4.074, 8.868, 22.097], [6.739, 7.12, 20.998], [2.688, 6.196, 13.531], [0.075, 5.375, 20.509], [2.415, 0.05, 16.458], [7.85, 1.87, 20.71], [3.491, 4.987, 17.826], [8.268, 10.345, 15.079], [7.674, 3.645, 17.115], [1.49, 3.62, 20.993], [5.267, 8.942, 18.418], [8.181, 7.119, 22.523], [5.37, 0.121, 22.471], [7.851, 5.37, 20.709], [3.891, 7.106, 15.844], [5.191, 1.665, 18.368], [7.853, 8.869, 20.71], [5.371, 3.621, 22.472], [4.074, 5.369, 22.098], [7.888, 7.173, 15.278], [6.324, 5.295, 16.708], [4.075, 1.868, 22.099], [9.954, 9.082, 14.599], [4.096, 7.317, 18.593], [0.075, 8.874, 20.51], [5.324, 5.374, 20.515], [1.211, 3.619, 18.796], [0.122, 3.621, 22.465], [2.929, 3.62, 22.52], [6.664, 1.692, 16.937], [9.192, 0.228, 18.158], [10.466, 1.87, 18.319], [1.277, 1.875, 16.808], [6.739, 0.118, 20.999], [6.487, 0.091, 18.934], [6.247, 3.623, 18.756], [8.78, 5.427, 17.077], [2.93, 0.119, 22.521], [2.613, 6.874, 17.237], [0.075, 1.874, 20.508], [2.603, 8.87, 20.706], [0.864, 10.219, 15.184], [9.326, 5.369, 22.095], [6.738, 3.62, 20.998], [5.323, 1.875, 20.514], [2.31, 3.614, 16.884], [1.105, 5.467, 16.849], [2.929, 7.119, 22.52], [0.133, 8.867, 18.386], [2.602, 5.37, 20.708], [8.008, 7.252, 17.088], [10.38, 3.957, 14.852], [6.722, 8.998, 16.957], [6.578, 5.559, 14.489], [1.751, 8.742, 17.163], [7.847, 0.119, 16.787], [3.811, 8.236, 14.016], [3.859, 2.397, 17.157], [2.522, 4.199, 15.002], [4.934, 4.544, 13.816], [8.517, 3.596, 11.503], [10.255, 5.417, 12.352]]}, "run_times": ["melt and quench of 2 cells with the learned potential PET-MAD, 64 runs (156 atoms): 2,317 to 8,830 s each on 4 vCPUs (AMD EPYC, Intel Xeon).", "r²SCAN relaxation, 128 runs (156 atoms): 82 to 700 s each on 16 vCPUs (AMD EPYC, Intel Xeon).", "HSE06 single point, 4 runs (156 atoms): 394 to 645 s each on 16 vCPUs (AMD EPYC, Intel Xeon)."]}